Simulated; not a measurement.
{"formula": "Na3YPu2S6", "space_group": "C2/m", "property": "effective masses", "method": {"name": "r²SCAN without spin–orbit coupling or phonons, as the bare bands' conductivity masses, averaged over each edge's carriers at 300 K", "program": "The DFT code and BoltzTraP2 26.3.1", "known_error": "We have no test on magnets or on bands as narrow as its electrons', whose masses depend strongly on the functional, and whose real carriers often hop as small polarons."}, "notes": ["A carrier's mass is the harmonic mean over directions.", "The distance to the next band is the least at one k-point, among the states within 0.1 eV of the edge.", "A density-of-states mass is that of one band with both spins which would hold as many carriers.", "The moments are held in their order, which a real crystal may have lost at 300 K. Another order, even of nearly the same energy, can halve or double a heavy mass.", "Values are capped at 50 mₑ. A heavier mass is only rough, and the interpolation's noise can make it far too light.", "In reality an actinide's 5f bands are much changed by spin–orbit coupling and by correlation, which are left out, so the figures for any edge that is made of them are only a rough guide.", "Coordinates of k are in the reciprocal axes of the conventional cell.", "The remaining notes are on the crystal's structure and ground state.", "A partly filled 5f shell has several states in r²SCAN, and a calculation can end in one that is up to 0.1 eV per atom above the lowest, with another gap and another ranking of the magnetic orders.", "r²SCAN puts the filled 5f levels of plutonium too high and the empty ones too low, so the real gap may be much wider than r²SCAN's.", "r²SCAN can choose the wrong magnetic order, or give one to a crystal that really has none."], "caution": "Some of these results are doubtful; see the notes after them.", "values": {"electron_mass_mₑ": 13, "electron_masses_by_direction_mₑ": {"along b": 9.2, "along a": 9.7, "normal to the ab plane": "over 50"}, "electron_density_of_states_mass_mₑ": 9.9, "effective_density_of_conduction_states_at_300_K_per_cm3": 7.8e+20, "conduction_bottom_at": "Γ", "distance_to_the_next_conduction_band_of_its_spin_eV": 0.01, "distance_to_the_conduction_bottom_of_the_other_spin_eV": 0.89, "hole_mass_mₑ": 2.4, "hole_masses_by_direction_mₑ": {"along a": 1.2, "along b": 3.1, "normal to the ab plane": 15}, "hole_density_of_states_mass_mₑ": 1.5, "effective_density_of_valence_states_at_300_K_per_cm3": 4.7e+19, "valence_top_at": "Γ", "distance_to_the_next_valence_band_of_its_spin_eV": 0.01, "distance_to_the_valence_top_of_the_other_spin_eV": 1.74}, "structure": {"cell": {"a": 7.048, "b": 12.124, "c": 6.999, "beta": 109.59}, "sites": [["Na", "2a", 0, 0, 0], ["Na", "4g", 0, 0.3336, 0], ["Y", "2d", 0, 0.5, 0.5], ["Pu", "4h", 0, 0.1669, 0.5], ["S", "4i", 0.2487, 0, 0.7291], ["S", "8j", 0.2406, 0.3359, 0.7307]], "relaxed_in": "r²SCAN", "starting_structure": "a calculated one from the Alexandria database"}, "ground_state": {"method": "r²SCAN", "program": "dft", "energy_above_hull_meV_per_atom": 0, "magnetic_order": "ferromagnetic", "kind_of_order_is_decided_in_this_method": false}, "notes_on_the_results": {"notes": ["Electrons, whose edge lies at Γ: 9.20 mₑ along b, 9.71 along a and 82 normal to the ab plane, with a harmonic mean of 13.4. Their density-of-states mass, that of one band with both spins which would hold as many carriers as all their valleys do, is 9.92 mₑ. At the edge's own wavevector, the next band of its spin lies 0.04 eV higher. Among the states within 0.1 eV of the edge, that vertical distance falls to about 0.01 eV. The other spin's edge lies about 0.89 eV higher.", "HSE06 puts the conduction bottom at zone-boundary point k = (0, 1, 0), so the electrons' masses may differ from these.", "The gap of these bands, 0.68 eV, is well under HSE06's, 2.01, so their edges may be other states than the real ones, or have other shapes.", "The remaining notes are on the crystal's structure and ground state.", "The ground state's moments on plutonium are the spins alone, without the orbital moments that spin–orbit coupling brings. The real moments on plutonium, and their order, may be quite different, or they may vanish.", "The magnetic order is undecided, since the lowest states are too close to rank with confidence.", "The gap depends on the order: in r²SCAN and on the same k-points, another state, with opposed spins and no net moment, has a gap that is 0.23 eV wider."]}, "run_times": {"this_property": ["r²SCAN single point with band energies, 5 runs (12 atoms, 160 k-points, spin-polarised): from 50 s (bands at 320 k-points) to 73 s (bands at 275 k-points) on 16 vCPUs, summing to 4.7 min.", "BoltzTraP2, band interpolation and Boltzmann transport (12 atoms, 10 bands, 464 irreducible k-points): 6 s on 4 vCPUs (AMD EPYC).", "Together these used 76 vCPU-minutes."]}}